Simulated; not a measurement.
{"formula": "Fe8Co2Ga", "space_group": "C2/m", "property": "magnetic moments under pressure", "method": {"name": "r²SCAN, from cells of slightly less and more volume with the shape and atoms relaxed, at 0 K", "program": "dft", "known_error": "In our tests of r²SCAN on three strongly magnetic metals, the net moment's fall with pressure was within 12% of the measured one in two of them, but three times too small in YFe₂, and in 29 crystals whose d ln m/d ln V was 1 or more, another meta-GGA found no magnetic order in half, and typically differed by a factor of two in the rest."}, "notes": ["The remaining notes are on the crystal's structure and ground state.", "r²SCAN puts the magnetic metals Cr, Fe and Co too low in energy beside many of their compounds, so one that has been made can seem unstable, most of all where that element is among its competing phases.", "r²SCAN can give a metal moments that are too large, or that the real one lacks, and can choose the wrong order."], "values": {"log_moment_slope_with_log_volume": 0.55, "hydrostatic_bulk_modulus_GPa": 172}, "structure": {"cell": {"a": 14.62, "b": 2.889, "c": 6.374, "beta": 105.85}, "sites": [["Fe", "4i", 0.0921, 0, 0.4491], ["Fe", "4i", 0.1817, 0, 0.9019], ["Fe", "4i", 0.3582, 0, 0.817], ["Fe", "4i", 0.4541, 0, 0.2804], ["Co", "4i", 0.2729, 0, 0.3661], ["Ga", "2a", 0, 0, 0]], "relaxed_in": "r²SCAN", "starting_structure": "a calculated one from the Alexandria database"}, "ground_state": {"method": "r²SCAN", "program": "dft", "energy_above_hull_meV_per_atom": 45, "magnetic_order": "ferromagnetic"}, "notes_on_the_results": {"notes": ["With 2% less and more volume (steps of 0.02 in ln V), and the shape and atoms relaxed, in the same magnetic order, the pressure changes by +3.57 and −3.30 GPa, which is a bulk modulus of 172 GPa. Each 1% of volume changes a by 0.35%, b by 0.35% and c by 0.32%, and the angles too.", "The integral of the spin density's size, which is 2.55 μB per atom, changes by −1.13% when squeezed and by +1.06% when stretched, so d ln m/d ln V is 0.55. The net moment changes by −0.247 and +0.225 μB per formula unit."]}, "run_times": {"this_property": ["r²SCAN relaxation in a fixed cell, 9 runs (11 atoms, 756 k-points, spin-polarised): from 39 s (2 steps) to 61 s (4 steps) on 16 vCPUs (AMD EPYC), summing to 7.8 min."]}}